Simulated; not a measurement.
{"formula": "BaRh2Si9", "space_group": "C2/c", "property": "point defect", "of": {"defect": "Al on Si's site", "site": ["Si", "8f", 0.128, 0.4555, 0.3889]}, "method": {"name": "r²SCAN supercell at one k-point, searched from several starting structures in PBEsol, corrected for its size, and set against HSE06's band edges", "program": "VASP 6.6.1, with our DFT code for the band edges and the permittivity, and pydefect 0.10.1 for the correction", "known_error": "Twenty-four acceptors' levels were 0.26 eV from measured ones on average, and mostly too deep; formation energies were 0.5 eV off for Schottky and Frenkel pairs, nearly all in halides, and a like calculation of neutral oxygen vacancies was 0.8 eV off."}, "notes": ["This method can miss carriers that trap themselves on low-spin Co in its oxides, so it may miss one on Rh here, and a shallow level may in truth be deep.", "Only the nearest neighbours are listed, so longer bonds may be left out.", "The remaining notes are on the crystal's structure and ground state.", "In an intermetallic compound, boride, carbide or silicide of a transition metal, the gap in r²SCAN can be too wide as well as too narrow."], "values": {"host_band_gap_eV": 0.34, "stable_charges": [0, -1], "transition_levels": [{"charges": "0/-1", "above_valence_band_eV": 0.0, "below_conduction_band_eV": 0.34, "kind": "shallow acceptor"}], "formation_energy_with_fermi_level_at_valence_band_top_eV": {"0": 0.89, "-1": 0.9}, "formation_energy_with_fermi_level_in_mid_gap_eV": 0.73, "growth_for_these_energies": {"favours_the_defect": "most", "chemical_potentials_from_elements_at_0_K_eV": {"Al": -0.61, "Si": 0.0}, "in_equilibrium_with": ["the phases into which the crystal would decompose, in its place", "elemental Si", "solid Rh₃Si₄ from the Materials Project", "solid RhAl from the Materials Project"]}}, "structure": {"cell": {"a": 6.235, "b": 21.366, "c": 6.249, "beta": 90.36}, "sites": [["Ba", "4e", 0, 0.1869, 0.25], ["Rh", "4e", 0, 0.569, 0.25], ["Rh", "4e", 0, 0.9318, 0.25], ["Si", "4e", 0, 0.7504, 0.25], ["Si", "8f", 0.0006, 0.3402, 0.5248], ["Si", "8f", 0.1264, 0.0435, 0.1113], ["Si", "8f", 0.128, 0.4555, 0.3889], ["Si", "8f", 0.2267, 0.159, 0.7528]], "relaxed_in": "r²SCAN", "starting_structure": "a calculated one from the Materials Project"}, "ground_state": {"method": "r²SCAN", "program": "our DFT code", "energy_above_hull_meV_per_atom": 11, "magnetic_order": "none"}, "notes_on_the_results": {"notes": ["Charges from +1 to −1 were calculated, in a supercell of 96 atoms whose images lie 12.5 Å apart. There, at one mean-value k-point, away from Γ, VASP relaxed ten defect structures with PBEsol, and then, with r²SCAN, the best at each charge that the defect held. A relaxation stops, often at its first step in the second functional, once it is predicted to gain under 4 meV more in the first or 8 meV in the second, and that gain is counted. One that runs out of steps may have up to 50 meV left. The size correction (after Kumagai and Oba) uses a static permittivity of 30 to 45 by axis, from our DFT code's perturbation theory with r²SCAN. That functional gives this crystal a direct gap of only 0.30 eV, so the permittivity is a rough one, from a coarse k-mesh that avoids the points of high symmetry. Of three sites it is on the one that is lowest at a charge of −1, by 0.17 and 0.68 eV in PBEsol. Its other charges were started only there, and on another site its levels may differ. Of the five sites that Si has, only three were calculated.", "Aligned by the mean electrostatic potential, HSE06's valence-band top lies 0.20 eV below r²SCAN's, and its conduction-band bottom level with r²SCAN's, whose gap is 0.14 eV with the supercell's settings. Unless it is said below, a deep level stays put while those edges move, so its depth changes by that edge's shift.", "The level (0/−1) is shallow: no deeper state of its hole was found by a search that began in PBEsol, and a hydrogen-like model with a calculated band mass of 0.33 free-electron masses binds it by under 0.01 eV.", "At a charge of −1, it has 5 Si at 2.43 to 2.84 Å and 3 Rh at 2.51 to 2.77 Å, where Si had 5 Si at 2.35 to 2.85 Å and 3 Rh at 2.45 to 2.70 Å.", "These energies put the crystal 11 meV per atom above its competing phases of other formulas, which is within the functional's error, so it is taken as level with them, which narrows the chemical potentials' range or fixes them."]}, "run_times": {"this_property": ["Our DFT code, r²SCAN single point (24 atoms, 24 k-points): 6 s on 4 vCPUs (AMD EPYC 9R45).", "Our DFT code, HSE06 single point with band energies, 3 runs (24 atoms, 36 k-points): from 2.4 min (bands at 5 k-points) to 3.9 min (bands at 10 k-points) on 32 vCPUs, summing to 8.8 min.", "Our DFT code, r²SCAN single point with band energies (24 atoms, 48 k-points, bands at 4 k-points): 24 s on 4 vCPUs (Intel Xeon Platinum 8375C).", "Our DFT code, r²SCAN DFPT permittivity and Born charges with their ground state (24 atoms, 36 k-points): 35 min on 4 vCPUs (Intel Xeon).", "Our DFT code, r²SCAN DFPT Γ-point phonons with their ground state (24 atoms, 36 k-points): 3.8 min on one H100 GPU.", "pydefect, finite-size charge corrections, 9 runs: 2 to 4 s each on 4 vCPUs, summing to 31 s.", "Its runs, timed or not, include those on the perfect crystal, and any on an element, but not those behind its hull of competing phases."]}}